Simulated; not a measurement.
{"formula": "Tl4PbTe3", "space_group": "I4/mcm", "property": "relaxed structure and ground state", "method": {"name": "PBE+D3", "program": "dft", "in_general": "The crystal is relaxed with density functional theory in a plane-wave PAW code, using PBE+D3, with spin. That is PBE, a GGA functional, with the D3(BJ) correction for dispersion forces. DFT starts from a learned potential's guess (PET-MAD or PET-OMat) where that lies near the starting structure, and from the starting structure too where the guess goes far. A few collinear magnetic orders are tried wherever a moment survives, and the relaxation keeps the starting symmetry unless such an order lowers it. All this is at 0 K, for perfectly ordered crystals, without zero-point energy, spin–orbit coupling or a Hubbard U."}, "structure": {"cell": {"a": 8.833, "c": 13.129}, "sites": [["Tl", "16l", 0.1462, 0.6462, 0.1602], ["Pb", "4c", 0, 0, 0], ["Te", "4a", 0, 0, 0.25], ["Te", "8h", 0.3375, 0.8375, 0]], "relaxed_in": "PBE+D3", "starting_structure": "a measured one from the Crystallography Open Database", "before_relaxation": {"space_group": "I4/mcm", "cell": {"a": 8.849, "c": 13.059}, "sites": [["Tl", "16l", 0.1476, 0.6476, 0.162], ["Pb", "4c", 0, 0, 0], ["Te", "4a", 0, 0, 0.25], ["Te", "8h", 0.336, 0.836, 0]]}}, "values": {"volume_Å3_per_atom": 32.01, "density_g_per_cm3": 9.13, "formation_energy_eV_per_atom": -0.312, "band_gap_eV": 0.0, "magnetic_order": "none"}, "measured": ["Measured at an unlisted temperature: a = 8.849 Å and c = 13.059 Å (Inorganic Materials (USSR) 24, 1265, 1988; COD 1539243). The relaxed volume is 0.2% larger. In the measured cell, the relaxed fractional coordinates put every atom within 0.03 Å of its measured place."], "notes_on_the_results": {"notes": ["Relaxed Tl₄PbTe₃: space group I4/mcm, 16 atoms in the primitive cell, 32.01 Å³ per atom, 9.13 g/cm³", "Neighbours: Tl has 5 Te (1 at 3.18, 2 at 3.45 and 2 at 3.58 Å) and 4 Tl (2 at 3.50, 1 at 3.51 and 1 at 3.65 Å). Pb has 6 Te (2 at 3.28 and 4 at 3.31 Å) [PbTe₆ octahedron]. Te1 has 2 Pb at 3.28 Å and 8 Tl at 3.58 Å. Te2 has 6 Tl (2 at 3.18 and 4 at 3.45 Å) and 2 Pb at 3.31 Å. The shortest Tl–Pb distance is 3.98 Å.", "Formation energy: −0.312 eV per atom, from hcp Tl (space group P6_3/mmc), fcc Pb (space group Fm-3m) and trigonal Te (space group P3_121).", "Magnetism: no moments survive from a start with parallel spins.", "Band gap (PBE+D3): none, or under 0.05 eV, as the valence and conduction bands touch or nearly do. They are at most 0.03 eV apart, and the search goes no further. The density of states at the Fermi level, averaged over about 0.1 eV, is under 0.02 per eV per atom."]}, "run_times": {"this_calculation": ["PBE+D3 single point, 3 runs (16 atoms): from 14 s (75 k-points, light settings) to 21 s (75 k-points, spin-polarised, light settings) on 4 vCPUs (Intel Xeon), summing to 50 s.", "PBE+D3 relaxation, 3 runs (16 atoms): from 8 s (75 k-points, 2 steps) to 15 s (200 k-points, 3 steps) on 16 vCPUs (AMD EPYC), summing to 35 s.", "PBE+D3 single point with band energies, 2 runs (16 atoms, 5×5×5 k-mesh): 44 s (bands at 61 k-points) and 44 s (bands at 155 k-points) on 16 vCPUs (AMD EPYC).", "PBE+D3 single point with band energies (16 atoms, 5×5×5 k-mesh, bands at 3 k-points): 23 s on 4 vCPUs (Intel Xeon).", "s-dftd3, D3 dispersion energies at several volumes (16 atoms): 1 s on 4 vCPUs (AMD EPYC).", "Together these used 38 vCPU-minutes."]}}